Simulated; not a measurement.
{"formula": "YZr2Al2", "space_group": "P4/mbm", "property": "plasma frequency and Fermi velocity", "method": {"name": "r²SCAN", "program": "The DFT code and BoltzTraP2 26.3.1", "known_error": "In our tests on 28 metals, its plasma frequencies missed the measured ones by 13% in the median and were mostly too high, most of all in the magnets Fe and FeSn, at 1.7 and 2.6 times the measured."}, "notes": ["BoltzTraP2 interpolated the bands from 250 irreducible k-points. The sums over the Fermi surface are at 300 K, without spin–orbit coupling. The plasma frequency is Drude's, unscreened. All electrons are taken to have one mean free path λ, which isn't calculated. Correlations that make electrons heavier are left out."], "structure": {"cell": {"a": 7.965, "c": 3.466}, "sites": [["Y", "2a", 0, 0, 0], ["Zr", "4h", 0.1767, 0.6767, 0.5], ["Al", "4g", 0.3823, 0.8823, 0]], "relaxed_in": "r²SCAN", "starting_structure": "a calculated one from the Alexandria database"}, "values": {"plasma_frequency_eV": 3.73, "rms_fermi_velocity_1e5_m_per_s": 3.87, "resistivity_times_mean_free_path_1e-16_ohm_m2": 14.5, "lowest_plasma_frequency_eV": 2.49, "highest_plasma_frequency_eV": 5.42, "resistivity_times_mean_free_path_along_best_axis_1e-16_ohm_m2": 7.68, "resistivity_times_mean_free_path_along_worst_axis_1e-16_ohm_m2": 26.2}, "ground_state": {"method": "r²SCAN", "program": "dft", "energy_above_hull_meV_per_atom": 81, "magnetic_order": "none"}, "notes_on_the_results": {"notes": ["The plasma frequency is 2.49 eV in the ab plane and 5.42 along c, with a root mean square of 3.73. On their own k-mesh, these sums have 0.78 states per eV and atom at the Fermi level.", "The resistivity times λ is 26.2 × 10⁻¹⁶ Ω m² in the ab plane and 7.68 along c, with a harmonic mean of 14.5."]}, "run_times": {"this_property": ["r²SCAN single point with band energies (10 atoms, 192 k-points, bands at 48 k-points): 9 s on 4 vCPUs (AMD EPYC).", "r²SCAN single point with band energies, 4 runs (10 atoms, 192 k-points): from 8 s (bands at 110 k-points) to 13 s (bands at 320 k-points) on 16 vCPUs (AMD EPYC), summing to 42 s.", "BoltzTraP2, band interpolation and Boltzmann transport, 3 runs (10 atoms, 10 bands): from 4 s (48 irreducible k-points) to 4 s (250 irreducible k-points) on 4 vCPUs (Intel Xeon), summing to 12 s.", "Together these used 13 vCPU-minutes."]}}